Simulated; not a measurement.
{"formula": "CsTlSnSe3", "space_group": "C2/m", "property": "relaxed structure and formation energy", "method": {"name": "r²SCAN+rVV10", "program": "our DFT code"}, "notes": ["A learned potential took the relaxation's first steps, and DFT finished it. No distortion of lower symmetry was looked for, except any that an order of spins or orbitals brings, so the crystal may be unstable against one.", "The values with spin–orbit coupling rest on a further run, with no atom moved. All the others leave it out. In our tests on six compounds, our DFT code and VASP differed by 0.01 eV per atom on average in the coupling's effect on the formation energy.", "The hull is built from a list of measured and predicted phases of these elements, in the same method. Most of those were relaxed by a learned potential and then loosely by DFT, which in a few left the potential's cell as it was.", "Without spin–orbit coupling, which lowers free atoms of Tl, Pb, Bi and Po, the cohesive energy is too high.", "A label such as Se1 counts that element's sites, in the structure's order.", "The formation energy is relative to bcc Cs, hcp Tl, grey Sn and trigonal Se.", "Our list of phases has no other structure of this formula, so none was compared.", "The gap in r²SCAN+rVV10 is typically 20 to 30% too narrow, by our tests."], "structure": {"cell": {"a": 13.89, "b": 7.193, "c": 10.259, "beta": 124.8}, "sites": [["Cs", "4i", 0.1988, 0, 0.8346], ["Tl", "4i", 0.3983, 0, 0.6075], ["Sn", "4i", 0.1241, 0, 0.1986], ["Se", "4g", 0, 0.2649, 0], ["Se", "4i", 0.1186, 0, 0.4354], ["Se", "4i", 0.3264, 0, 0.2625]], "relaxed_in": "r²SCAN+rVV10", "before_relaxation": {"source": "a calculated one, made by putting other elements into a structure from the Materials Project or the Crystallography Open Database and relaxing it with the learned potential PET-OMat", "space_group": "C2/m", "cell": {"a": 14.519, "b": 7.443, "c": 10.683, "beta": 125.55}, "sites": [["Cs", "4i", 0.1878, 0, 0.8194], ["Tl", "4i", 0.3954, 0, 0.59], ["Sn", "4i", 0.1239, 0, 0.1908], ["Se", "4g", 0, 0.2609, 0], ["Se", "4i", 0.1274, 0, 0.4286], ["Se", "4i", 0.3194, 0, 0.2491]]}}, "values": {"formation_energy_eV_per_atom": -0.792, "energy_above_hull_meV_per_atom": 5, "cohesive_energy_eV_per_atom": 3.24, "band_gap_eV": 1.78, "gap_is_direct": false, "least_direct_gap_eV": 1.99, "density_g_per_cm3": 5.47, "volume_Å3_per_atom": 35.07, "magnetic_order": "none", "formation_energy_with_spin_orbit_eV_per_atom": -0.767, "band_gap_with_spin_orbit_eV": 1.74, "least_direct_gap_with_spin_orbit_eV": 1.94, "dimensions_of_bonding": 3, "is_polar": false, "nearest_neighbours_Å": {"Sn–Se": 2.47, "Tl–Se": 3.08, "Cs–Se": 3.58}, "neighbours": {"Cs": "9 Se (7 at 3.58 to 3.89 and 2 at 4.41 Å) and 4 Sn (1 at 4.30, 1 at 4.41 and 2 at 4.48 Å)", "Tl": "5 Se at 3.08 to 3.61 Å [2 more Se at 3.82 Å]", "Sn": "4 Se (1 at 2.47, 1 at 2.49 and 2 at 2.60 Å) [SnSe₄ tetrahedron, angles 94 to 114°]", "Se1": "2 Sn at 2.60 Å (86° apart) and 4 Cs (2 at 3.89 and 2 at 4.41 Å)", "Se2": "1 Sn at 2.47 Å, 3 Tl (1 at 3.22 and 2 at 3.61 Å) and 2 Cs at 3.58 and 3.63 Å", "Se3": "1 Sn at 2.49 Å, 2 Tl at 3.08 and 3.25 Å and 3 Cs (1 at 3.68 and 2 at 3.69 Å)"}, "shortest_distances_of_other_pairs_Å": {"Sn–Sn": 3.53, "Tl–Sn": 3.72}, "lowest_mixture_of_other_formulas": [{"formula": "Cs2SnSe3", "space_group": "C2/m", "share_of_atoms": 0.5, "formation_energy_eV_per_atom": -1.111, "structure_is_from": "the Materials Project"}, {"formula": "Tl2SnSe3", "space_group": "Pnma", "share_of_atoms": 0.5, "formation_energy_eV_per_atom": -0.482, "structure_is_from": "the Materials Project"}], "energy_above_that_mixture_meV_per_atom": 5}, "notes_on_the_results": {"notes": ["Through its 5 Se, Tl shares edges with 3 Tl and 1 Sn, and corners with 2 Tl (Tl–Se–Tl 169°) and 3 Sn. Through its 4 Se, Sn shares edges with 1 Tl and 1 Sn, and corners with 3 Tl. That count leaves out Cs.", "No moments survive from a start with parallel spins.", "The band gap is indirect, from a point near k = (0.51, 0.5, −0.2) to a point near k = (0.02, 0, 0.28). The least direct gap lies at a point near k = (0.29, 0.06, 0.24). Here k is in the reciprocal axes of the conventional cell."], "on_the_method": {"known_error": "On compounds with a large volume per atom in our tests, it missed measured formation enthalpies by 0.06 eV per atom and volumes by 1.7% on average. Its competing phases and elements may have used any of our builds. Put on one zero, their energies agreed within 0.13 meV per atom in nine of ten, but about one magnetic run in fifty ended in another state."}}, "run_times": {"relaxation_and_ground_state": ["The learned potential PET-MAD, first guess at the structure, which DFT may not use (12 atoms): 12 s on 4 vCPUs (AMD EPYC).", "Our DFT code, r²SCAN+rVV10 single point, 2 runs (12 atoms): 6 s (18 k-points) and 18 s (24 k-points, spin-polarised) on 4 vCPUs (AMD EPYC).", "Our DFT code, r²SCAN+rVV10 relaxation, 2 runs (12 atoms): 13 s (108 k-points, 2 steps) and 14 s (24 k-points, 8 steps) on 16 vCPUs (Intel Xeon).", "Our DFT code, r²SCAN+rVV10 single point with band energies, 3 runs (12 atoms, 30 k-points): from 6 s (bands at 26 k-points) to 19 s (bands at 34 k-points) on 16 vCPUs, summing to 43 s.", "Our DFT code, r²SCAN+rVV10 single point with band energies (12 atoms, 30 k-points, bands at 15 k-points): 16 s on 4 vCPUs (AMD EPYC).", "Our DFT code, r²SCAN+rVV10+SOC single point with band energies (12 atoms, 18 k-points, bands at 13 k-points): 24 s on 16 vCPUs (Intel Xeon).", "Together these used 29 vCPU-minutes."]}}